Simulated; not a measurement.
{"formula": "V5O9", "space_group": "P-1", "property": "the gap and the moments in HISS, a hybrid with two range separations", "method": {"name": "a middle-range hybrid, starting from the crystal as relaxed in r²SCAN+U (U = 1 eV on V)", "program": "dft", "run_in": "HISS", "in_general": "HISS has exact exchange only at middle range (Lucero et al., 2012). Spin–orbit coupling and zero-point motion are left out. Allowing for those, in our tests it usually beat HSE06 in main-group semiconductors above 1.5 eV (tetrahedral ones mostly within 0.3), copper and silver halides, and wide-gap ionic crystals, though there it stays too narrow. Narrower gaps were too wide, and transition-metal oxides' by up to 3 eV. The DFT code gives the levels and the moments, and our own scripts find the band edges among them.", "caveats": ["The authors of HISS fitted its three parameters partly to the band gaps of a small set of solids, and this crystal may have been among them."]}, "notes": ["The DFT code calculated the crystal as relaxed in r²SCAN+U, with no atom moved and in its magnetic order, in HISS, which has exact exchange only at middle range, on PBE: at most 36%, where two electrons are 0.8 Å apart, and none where they meet or are far apart."], "values": {"band_gap_by_HISS_in_eV": 1.64, "excess_of_the_least_direct_gap_over_the_band_gap_by_HISS_in_eV": 0.16}, "structure": {"cell": {"a": 5.5, "b": 6.962, "c": 8.405, "alpha": 70.55, "beta": 74.75, "gamma": 71.83}, "sites": [["V", "1a", 0, 0, 0], ["V", "1c", 0, 0.5, 0], ["V", "2i", 0.2659, 0.1832, 0.5754], ["V", "2i", 0.2781, 0.6776, 0.5833], ["V", "2i", 0.3599, 0.6634, 0.1962], ["V", "2i", 0.3594, 0.1449, 0.2125], ["O", "2i", 0.0281, 0.688, 0.756], ["O", "2i", 0.0636, 0.7022, 0.4194], ["O", "2i", 0.0907, 0.696, 0.0789], ["O", "2i", 0.2526, 0.9631, 0.136], ["O", "2i", 0.2873, 0.9961, 0.7942], ["O", "2i", 0.3113, 0.9643, 0.4647], ["O", "2i", 0.3718, 0.3498, 0.9772], ["O", "2i", 0.4087, 0.3488, 0.3269], ["O", "2i", 0.419, 0.3679, 0.633]], "relaxed_in": "r²SCAN+U (U = 1 eV on V)", "starting_structure": "a measured one from the Crystallography Open Database"}, "notes_on_the_results": {"notes": ["Band gap (HISS): 1.64 eV, indirect, from the zone-boundary point k = (0, 0.5, 0) to a point near k = (0.4, 0, 0.07). Both edges belong to the majority spin. The least direct gap within one spin is 1.80 eV, at a point near k = (0.16, −0.29, 0.05). Here k is in the reciprocal axes of the conventional cell.", "Band gap (r²SCAN+U): none, or under 0.05 eV, as the valence and conduction bands touch or nearly do. The density of states at the Fermi level, averaged over about 0.1 eV, is 0.12 per eV per atom. Its spin polarisation is 100%, in favour of the majority spin. It is a half-metal: the minority spin has a gap of 3.39 eV, with the Fermi level 2.49 eV above the gap's lower edge.", "Moments in HISS: V1 1.49 (1.24 before), V2 1.50 (1.42 before), V3 0.79 (0.87 before), V4 0.81 (0.91 before), V5 0.88 (1.07 before), V6 1.47 (1.41 before) μB, with a net moment of 7.00 μB per formula unit."]}, "run_times": {"this_calculation": ["HISS single point with band energies, 4 runs (28 atoms, 60 k-points, spin-polarised): from 2.4 h to 11 h (both of those: bands at 15 k-points) on 16 vCPUs, summing to 27 h."]}}